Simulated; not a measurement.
{"material": "amorphous Si₆₀B₄₀ oxynitride with 48% N", "nominal_atomic_percent": {"B": 16.32, "N": 28.42, "O": 30.79, "Si": 24.47}, "how_its_cells_were_made": "The learned potential PET-MAD-S 1.6 cooled 6 melts of about 100 atoms (starting temperature 3800 to 4200 K) at 100 to 120 K/ps, with its pressure corrected to DFT's, to 45% of their starting temperature, and then to 300 K in a few ps. VASP, in r²SCAN+rVV10 without spin, then relaxed each glass's atoms and volume at 0 K. Springs kept the hot anions from pairing. So fast a quench leaves more disorder than a real glass has, and the composition may really crystallise or unmix.", "caution": "Some of these results are doubtful; see the notes after them.", "cell": "Number 3 of 6. One cell's values scatter about the glass's.", "atoms_in_the_cell": {"B": 17, "N": 29, "O": 32, "Si": 25}, "structure": {"method": "A learned potential's quench, last relaxed in r²SCAN+rVV10 by our DFT code.", "cubic_cell_side_angstrom": 11.115, "positions_angstrom": {"B": [[10.42, 2.05, 5.59], [2.99, 2.13, 2.35], [5.17, 6.6, 2.53], [3.12, 7.31, 7.35], [10.79, 3.79, 4.12], [1.53, 8.45, 0.94], [1.54, 0.48, 7.73], [9.1, 4.74, 7.87], [0.58, 5.56, 5.02], [2.13, 2.03, 9.45], [0.12, 1.5, 3.46], [11.11, 4.13, 6.8], [5.94, 10.84, 10.85], [5.09, 6.71, 8.95], [7.35, 0.05, 3.05], [9.02, 9.63, 3.49], [4.9, 8.94, 7.7]], "N": [[9.11, 6.19, 8.01], [10.65, 8.17, 6.64], [4.33, 7.8, 8.12], [6.41, 9.66, 0.33], [7.42, 8.55, 9.0], [0.81, 10.54, 7.1], [3.45, 2.24, 8.9], [7.76, 8.14, 6.61], [2.39, 1.07, 6.68], [0.22, 1.22, 4.86], [2.67, 3.33, 1.86], [1.24, 9.81, 4.69], [2.5, 7.99, 11.06], [6.06, 0.66, 2.75], [9.18, 9.95, 4.95], [2.15, 5.49, 11.09], [6.28, 6.07, 8.39], [5.67, 9.95, 7.26], [0.29, 7.72, 0.67], [3.28, 0.99, 2.91], [7.64, 9.79, 2.94], [6.78, 4.99, 1.59], [6.29, 7.49, 2.22], [0.64, 6.82, 8.94], [10.18, 9.22, 2.72], [5.55, 0.76, 10.19], [10.66, 3.45, 5.51], [9.06, 6.74, 1.95], [10.84, 5.27, 3.87]], "O": [[1.92, 5.29, 5.03], [1.33, 1.03, 8.96], [3.12, 5.96, 7.28], [1.65, 2.8, 10.48], [4.59, 6.37, 10.16], [7.92, 4.08, 7.68], [9.01, 8.91, 0.25], [5.03, 1.44, 6.79], [8.37, 10.69, 7.46], [7.39, 4.28, 10.23], [0.02, 5.71, 6.34], [2.31, 8.18, 6.72], [5.33, 5.73, 3.62], [7.35, 7.03, 10.97], [4.08, 6.5, 1.72], [1.67, 9.34, 1.96], [8.28, 1.11, 3.21], [5.72, 3.2, 8.61], [1.35, 3.89, 7.19], [10.25, 4.04, 7.89], [5.11, 3.28, 11.08], [10.85, 2.81, 3.13], [7.34, 2.52, 1.18], [9.27, 7.34, 4.54], [4.57, 10.76, 4.86], [9.31, 1.52, 6.14], [7.0, 0.39, 5.49], [4.77, 9.63, 2.56], [6.41, 3.21, 3.62], [0.4, 0.46, 2.62], [8.06, 5.17, 3.93], [3.7, 3.58, 6.35]], "Si": [[4.55, 0.01, 3.23], [7.35, 9.47, 7.61], [10.74, 6.79, 7.68], [6.61, 4.78, 3.3], [0.96, 9.06, 6.31], [3.62, 2.15, 7.15], [8.55, 0.13, 5.92], [1.15, 6.9, 10.48], [9.93, 8.14, 1.37], [6.62, 3.77, 0.44], [7.58, 8.62, 10.66], [4.96, 2.28, 9.74], [9.36, 6.09, 3.54], [7.45, 6.53, 1.38], [1.32, 0.2, 5.6], [3.46, 6.63, 0.24], [2.53, 4.69, 6.45], [5.52, 0.13, 6.05], [0.62, 9.98, 3.05], [7.01, 2.05, 2.68], [6.75, 4.41, 8.73], [7.66, 7.08, 7.99], [6.25, 9.17, 2.07], [2.17, 3.88, 0.43], [9.22, 8.4, 5.72]]}}, "density": {"method": "The volume that VASP's r²SCAN+rVV10 gave after the learned potential's quench.", "known_error": "It was 4% from the measured density (root mean square) in 45 oxide glasses and dense films.", "g_per_cm3": 2.18}, "thermal_conductivity": {"method": "Calculated by the harmonic theory of Allen and Feldman, in r²SCAN+rVV10 without spin, by our plane-wave PAW DFT code. That relaxed the cell's atoms again at its volume, to 0.003 eV/Å, and found its force constants by perturbation theory, at 500 eV and Γ. They were interpolated to 4×4×4 wavevectors, with the long-ranged forces of the Born charges. A mode's diffusivity sums its couplings to the others by the heat flux, and we gave that sum's delta function a Gaussian's standard deviation of 1.8 meV, which is four spacings of the lower half of the modes. The modes have Bose–Einstein statistics, and the structure is frozen at every temperature. Anharmonicity, the long free paths of sound waves, any electrons' heat and a film's interfaces are left out.", "known_error": "It usually reads low, and it failed its check on films. For about 55 bulk oxide glasses at room temperature, it gave a median 0.8 of the measured value, and 0.65 to 1.1 for eight in ten. About a quarter of those were measured as diffusivities, which we multiplied by our own heat capacities. For 19 oxide and nitride films the median was 0.8 too, but that range was 0.5 to 1.6, and it predicted the changes between one laboratory's films no better than assuming none. In–Zn and In–Ga–Zn oxides read 0.45 to 0.75, and no oxide of Hf or Zr could be checked. Other temperatures are nearly unchecked, and the cold values can be much lower still, as Si₃N₄'s was at 100 K.", "at_300_k_w_per_m_k": 0.859, "along_x_y_and_z_at_300_k_w_per_m_k": [0.756, 1.1, 0.723], "by_temperature_w_per_m_k": {"100 K": 0.378, "150 K": 0.553, "200 K": 0.684, "250 K": 0.783, "300 K": 0.859, "400 K": 0.966, "500 K": 1.04, "600 K": 1.08}}, "dielectric_response": {"method": "Perturbation theory in r²SCAN+rVV10 by our DFT code, on a shifted 2×2×2 mesh, with the ions' part from the harmonic modes at Γ. One soft mode can dominate that part in a cell.", "known_error": "These weren't themselves checked against measurements. In 356 oxide cells both constants were a median 2% above those of a method in VASP, whose static constant erred by about 25% against measured oxides. That one was 1.6 to 1.8 times too high for five of nine films with much La or Zr, and only 0.4 to 0.6 of the four highest measured constants, those of Nb₂O₅, SrTa₂O₆, LaLuO₃ and a bismuth borate.", "electronic_dielectric_constant": 2.69, "static_dielectric_constant": 4.64, "mean_born_charges_e": {"B": 2.04, "N": -2.06, "O": -1.7, "Si": 3.17}}, "notes_on_the_results": {"caution": ["In this cell, as last relaxed in r²SCAN+rVV10 by our DFT code, boron has only two neighbours within 2 Å at 3 of 17 sites. The learned potential's fast quench often leaves such atoms, which a real glass needn't have. In r²SCAN+rVV10, cells with them typically have a harmonic mode at 1,800 to 2,100 cm⁻¹, which cells without them lack."]}, "run_times": ["r²SCAN+rVV10 relaxation, perturbation theory with a field and Allen–Feldman sums in our DFT code (103 atoms): 398 s on 16 vCPUs (AMD EPYC)."]}